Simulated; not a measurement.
{"property": "adsorption energy", "adsorbate": "Mn(MeCp)(CO)3", "adsorbate_name": "tricarbonyl(methylcyclopentadienyl)manganese", "adsorbate_formula": "C9H7MnO3", "surface": "α-cristobalite SiO₂(101) with 4.9 single silanols per nm²", "series": ["Adsorption of compounds of Mn on α-cristobalite SiO₂(101) with 4.9 single silanols per nm², changing the ligands", "Adsorption of Mn(MeCp)(CO)3 on the metals, nitrides and oxides that meet in selective deposition, changing the surface"], "definition": "The energy of the slab with one adsorbate, less those of the relaxed clean slab and the free adsorbate, so that a negative one means binding. It has no zero-point, thermal or spin–orbit term.", "method": "Plane-wave PAW DFT, with a dipole correction and Gaussian smearing of 0.01 eV, extrapolated to none. r²SCAN+rVV10 relaxed the slabs at a cutoff of 570 eV with the Γ point. rev-vdW-DF2, RPBE-D3, HSE06-D3 and ωB97M-V are self-consistent single points on those structures, at 510 eV (570 for ωB97M-V). D3 is the dftd3 library's, with zero damping for RPBE and Becke–Johnson damping for HSE06. The free adsorbate is in a box, at Γ, relaxed from a conformer that the learned potential OrbMol chose. The DFT code's cutoffs are the middle of a smooth edge, and its single points have its search for lower electronic states. The slab's runs have no spin, and that with the adsorbate was tested for a magnetic state.", "slab": "The slab was cut from the bulk crystal, with two sheets of tetrahedra. Its lowest layers are held at the bulk's places, and their cut bonds are capped with H. Its top was annealed with the learned potential PET-MAD-S 1.6, and r²SCAN+rVV10 then chose among several forms. Its cell has 64 O, 32 Si and 16 H, and one adsorbate on one side, which is 0.61 per nm².", "search": "The learned potential PET-MAD with D3 and another learned potential proposed poses from 240 starts and 48 further moves. DFT took a few steps in 14 trials, and went on to relax 4. The search was for the whole molecule, and didn't look for its reactions, whose products may lie much lower. A further search with PET-MAD, from 80 more starts, let the molecule's ligands slip on its metal, and DFT's trials include its best whole poses. Starts were put in contact, so a barrier may lie between the gas and a structure here.", "known_errors": "Against 14 measured energies of small molecules on hydroxylated silica, r²SCAN+rVV10 failed our check. It missed them by 0.51 eV on average (95% of their mean), mostly binding too strongly, and changes between like cases by 0.30 eV (326%). The other methods' errors in the energies were 83% in rev-vdW-DF2, 78% in RPBE-D3, 101% in HSE06-D3 and 93% in ωB97M-V. All but one of those cases set a powder against the best site of a small patch of glass, which has deep hollows and strained Si. They leave out additions across a Si–O bond, by a rule made after the first results. On quartz, the one crystal, r²SCAN+rVV10's error was 5%. None of those adsorbates had Mn. In 76 adsorptions of molecules on silicon and, less often, its oxide and nitride, mostly weak ones, the mean differences from our values corrected to CCSD(T) were 8% (0.05 eV) for r²SCAN+rVV10, 10% for rev-vdW-DF2, 12% for ωB97M-V, 15% for RPBE-D3 and 17% for HSE06-D3. In 70 random cases, two searches that were at least as thorough as this one differed by over 0.05 eV in five (by up to 1.2 eV, or about 50%), and in a sixth only one of them found a minimum with the molecule whole. So a lower structure is missed in a few per cent or more. In 25 cases, 1.3 to 2 times the area moved the energy by 0.02 eV on average (1%), and 0.19 at most. In 27 cases on nine crystalline faces, a slab half as thick again moved it by 0.01 eV on average (1%) and 0.08 at most, but on rutile TiO₂(110) the thickness moved it by up to 0.3 eV (12%).", "adsorption_energy_eV": {"r²SCAN+rVV10": -0.75, "rev-vdW-DF2": -0.65, "RPBE-D3": -0.65, "HSE06-D3": -0.77, "ωB97M-V": -0.75}, "agreement": "The 5 functionals agree on the sign. They span 0.12 eV, or 16% of r²SCAN+rVV10's value.", "log10_of_the_desorption_rate_per_s": {"about": "Only an estimate, which takes the binding energy for the barrier. Its prefactor of 1e16 per second is assumed, and could be off by two or three powers of ten. Each 0.1 eV of error in the energy is about another, and r²SCAN+rVV10 mostly binds too strongly, so the true rate is probably higher, and may lie outside the range. A reaction may come first.", "150 °C": {"r²SCAN+rVV10": 7, "range_over_the_functionals": [7, 8]}, "300 °C": {"r²SCAN+rVV10": 9, "range_over_the_functionals": [9, 10]}}, "in_r²SCAN+rVV10": {"geometry": {"about": "A bond here is a distance within 0.4 Å of the sum of two covalent radii, or 0.3 Å with H.", "binding": "No atom of it is within bonding distance of the surface. It accepts 1 hydrogen bond.", "hydrogen_bonds_ang": [{"surface O–H···O": 1.99}], "height_of_its_lowest_C_over_the_outermost_O_ang": 1.16, "its_most_changed_bonds_free_and_adsorbed_ang": {"Mn–C": [[1.775, 1.759], [2.162, 2.169], [2.143, 2.146], [1.773, 1.77]]}, "largest_move_in_the_slab_but_for_H_ang": {"O": 0.29}, "shortest_distance_to_its_periodic_images_ang": 7.14}, "parts_of_the_energy_eV": {"straining_the_slab": 0.08, "straining_the_adsorbate": 0.01, "joining_the_two_in_those_shapes": -0.84}, "rVV10's_term_within_the_whole_eV": -0.41, "bader_charges_e": {"net_on_the_adsorbate's_atoms": 0.0, "at_its_closest_bonds_before_and_after": {"surface H (which had bonds to 1 O)": [0.62, 0.64], "adsorbate O (which had bonds to 1 C)": [-1.2, -1.24]}}, "dipole_of_the_free_adsorbate_debye": 4.35, "shift_of_the_vacuum_level_on_adsorption_eV": 0.05, "other_relaxed_structures": [{"binding": "No atom of it is within bonding distance of the surface, and it has no ordinary hydrogen bond.", "energy_from_the_same_zero_eV": -0.66}], "structure": {"about": "In Å, from the slab's nearest atom, with z along the outward normal.", "cell_ang": [[12.857, 0.0, 0.0], [-2.052, 12.692, 0.0], [0.0, 0.0, 29.0]], "adsorbate": ["Mn 1.83 -3.88 2.38", "C 1.98 -5.95 2.94", "C 2.55 -5.79 1.64", "C 3.94 -6.14 1.24", "C 1.52 -5.29 0.79", "C 0.32 -5.16 1.56", "C 0.61 -5.56 2.88", "H 2.51 -6.30 3.81", "H 3.98 -7.16 0.87", "H 4.31 -5.49 0.45", "H 4.63 -6.06 2.09", "H 1.63 -5.05 -0.26", "H -0.62 -4.80 1.19", "H -0.08 -5.56 3.71", "C 3.49 -3.28 2.27", "O 4.58 -2.91 2.16", "C 1.21 -2.46 1.55", "O 0.80 -1.52 0.99", "C 1.57 -3.17 3.99", "O 1.40 -2.73 5.04"], "nearest_atoms_of_the_slab": ["H 0.00 0.00 0.00", "O -2.34 -5.64 -0.40", "H 4.42 -2.57 -0.36", "O 1.79 -3.69 -2.42", "H -2.03 -6.55 -0.29", "O 2.99 -7.03 -1.72", "O 4.16 -4.69 -2.27", "O -0.29 0.56 -0.73", "H 3.12 -0.18 -0.27", "O -0.72 -3.92 -1.71", "O 3.53 -2.59 -0.74", "O 0.41 -7.21 -2.15", "Si 3.34 -3.30 -2.19", "O 7.28 -5.81 -0.71", "Si 4.05 -6.25 -2.67", "O 0.41 -1.54 -2.24", "O 1.43 -8.78 -0.37", "Si -2.00 -4.91 -1.82", "Si 0.31 -3.09 -2.66", "Si 1.74 -8.06 -1.80", "O 6.75 -2.41 -0.39", "O 5.52 -6.86 -2.41", "H 7.11 -3.28 -0.19", "H 1.80 -9.66 -0.24", "O 3.30 0.77 -0.32", "Si -0.44 -0.16 -2.18"]}}, "orbital_levels_from_the_vacuum_eV": {"about": "A thin slab's edges differ from a thick crystal's, and may be those of either face. An empty level within 1.2 eV of the vacuum is left out.", "r²SCAN+rVV10": {"clean_slab_over_the_whole_zone": {"highest_filled": -8.31, "lowest_empty": -1.59}, "free_adsorbate": {"highest_filled": -5.77, "lowest_empty": -1.56}, "with_the_adsorbate_on_the_mesh": {"highest_filled": -6.0, "lowest_empty": -1.82, "shares_of_those_on_the_adsorbate": [1.0, 0.88]}}, "HSE06": {"clean_slab_over_the_whole_zone": {"highest_filled": -9.17, "lowest_empty": -1.4}, "free_adsorbate": {"highest_filled": -6.44}, "with_the_adsorbate_on_the_mesh": {"highest_filled": -6.63, "lowest_empty": -1.39, "shares_of_those_on_the_adsorbate": [1.0, 0.16]}}}, "runs_below": "They are those on the slab with its adsorbate, and any that ran out of memory. The references' had like inputs, and are left out with their warnings. The first steps were stopped after six on purpose, which the DFT code can call a failure.", "run_times": ["relaxations with a learned potential, and not DFT (132 atoms): 49 s on one shared H100.", "search for poses with the learned potential PET-MAD-S 1.6.0 and D3, 2 runs (132 atoms): 1,723 to 1,907 s each on 16 vCPUs (AMD EPYC).", "r²SCAN+rVV10 first steps from several poses in the DFT code, 4 runs (132 atoms): 270 to 515 s each on 8 vCPUs (AMD EPYC, Intel Xeon).", "r²SCAN+rVV10 relaxation, 5 runs (132 atoms): 185 to 419 s each on 8 vCPUs (AMD EPYC).", "run in the DFT code that needed more memory, 2 runs: 151 to 194 s each on 8 vCPUs (AMD EPYC).", "r²SCAN+rVV10 single point, 2 runs (132 atoms): 180 to 204 s each on 16 vCPUs (AMD EPYC, Intel Xeon).", "rev-vdW-DF2 and RPBE single points (132 atoms): 61 s on 8 vCPUs (AMD EPYC).", "HSE06 single point (132 atoms): 14 s on one H200.", "ωB97M-V single point (132 atoms): 28 s on one H200."]}